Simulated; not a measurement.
{"formula": "AuGeSe", "space_group": "Pca2_1", "property": "band gap", "method": {"name": "HSE06, without phonons or spin–orbit coupling, but for the values that name the coupling", "program": "dft", "known_error": "In our tests HSE06 closed several narrow gaps, of up to 0.3 eV, and an optical one of 0.75 eV. A zero can also be false where the real crystal has a lower symmetry."}, "notes": ["The calculation keeps the crystal's symmetry, so it could miss a gap that needs orbitals or charges to order, or atoms to pair."], "values": {"band_gap_eV": 0.0, "band_gap_with_spin_orbit_eV": 0.0}, "structure": {"cell": {"a": 6.286, "b": 6.363, "c": 6.332}, "sites": [["Au", "4a", 0.0108, 0.2352, 0], ["Ge", "4a", 0.1096, 0.1321, 0.383], ["Se", "4a", 0.1142, 0.6383, 0.1047]], "relaxed_in": "r²SCAN", "starting_structure": "a calculated one from the Alexandria database"}, "ground_state": {"method": "r²SCAN", "program": "dft", "energy_above_hull_meV_per_atom": 38, "band_gap_eV": 0.0, "band_gap_with_spin_orbit_eV": 0.0, "magnetic_order": "none"}, "notes_on_the_results": {"notes": ["When HSE06 is made self-consistent with spin–orbit coupling, there is still no gap."]}, "run_times": {"this_property": ["HSE06 single point with band energies (12 atoms, 54 k-points, bands at 10 k-points): 67 s on 16 vCPUs (AMD EPYC).", "r²SCAN+SOC single point with band energies (12 atoms, 108 k-points, with a search for the band edges over many further k-points): 59 s on 16 vCPUs (AMD EPYC).", "HSE06+SOC single point with band energies (12 atoms, 54 k-points, bands at 2 k-points): 3.5 min on 32 vCPUs (AMD EPYC).", "Together these used 2.4 vCPU-hours."]}}